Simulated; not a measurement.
{"formula": "W9C4", "space_group": "R32", "property": "relaxed structure and formation energy", "method": {"name": "r²SCAN", "program": "our DFT code", "known_error": "On alloys and other crystals with few anions or none in our tests, it missed measured formation enthalpies by 0.05 eV per atom and volumes by 1.5% on average. Its competing phases and elements may have used any of our builds. Put on one zero, their energies agreed within 0.13 meV per atom in nine of ten, but about one magnetic run in fifty ended in another state."}, "notes": ["A learned potential took the relaxation's first steps, and DFT finished it. No distortion of lower symmetry was looked for, except any that an order of spins or orbitals brings, so the crystal may be unstable against one.", "The values with spin–orbit coupling rest on a further run, with no atom moved. All the others leave it out. In our tests on six compounds, our DFT code and VASP differed by 0.01 eV per atom on average in the coupling's effect on the formation energy.", "The hull is built from a list of measured and predicted phases of these elements, in the same method. Most of those were relaxed by a learned potential and then loosely by DFT, which in a few left the potential's cell as it was.", "In our tests the cohesive energies of 22 transition metals missed by 0.4 eV per atom on average, and a compound carries its elements' errors in proportion.", "The states at the Fermi level are averaged over about 0.1 eV.", "A label such as W1 counts that element's sites, in the structure's order.", "The formation energy is relative to bcc W and graphite.", "Our list of phases has no other structure of this formula, so none was compared.", "The relaxed crystal is itself among the listed phases, one from the Materials Project."], "values": {"formation_energy_eV_per_atom": 0.01, "energy_above_hull_meV_per_atom": 119, "cohesive_energy_eV_per_atom": 7.85, "band_gap_eV": 0.0, "states_at_fermi_level_per_eV_per_atom": 0.39, "unenhanced_sommerfeld_coefficient_mJ_per_K2_per_mol_of_atoms": 0.91, "density_g_per_cm3": 17.06, "volume_Å3_per_atom": 12.75, "magnetic_order": "none", "formation_energy_with_spin_orbit_eV_per_atom": 0.031, "band_gap_with_spin_orbit_eV": 0.0, "states_at_fermi_level_with_spin_orbit_per_eV_per_atom": 0.4, "dimensions_of_bonding": 3, "is_polar": false, "nearest_neighbours_Å": {"W–C": 2.09}, "neighbours": {"W1": "2 C at 2.12 and 2.13 Å (127° apart) and 12 W at 2.87 to 3.08 Å", "W2 and W3": "3 C at 2.09 to 2.11 Å and 12 W at 2.87 to 3.08 Å", "C1, C2, C3 and C4": "6 W at 2.09 to 2.13 Å [CW₆ octahedron, angles 86 to 94°]"}, "lowest_mixture_of_other_formulas": [{"formula": "WC", "space_group": "P-6m2", "share_of_atoms": 0.615, "formation_energy_eV_per_atom": -0.177, "structure_is_from": "the Materials Project"}, {"formula": "W", "share_of_atoms": 0.385}], "energy_above_that_mixture_meV_per_atom": 119}, "structure": {"cell": {"a": 8.989, "c": 14.209}, "sites": [["W", "18f", 0.1056, 0.8926, 0.25], ["W", "18f", 0.109, 0.2211, 0.9148], ["W", "18f", 0.109, 0.8877, 0.5857], ["C", "3a", 0, 0, 0], ["C", "3b", 0, 0, 0.5], ["C", "9d", 0.3341, 0, 0], ["C", "9e", 0.6679, 0, 0.5]], "relaxed_in": "r²SCAN", "before_relaxation": {"source": "a calculated one from the Alexandria database", "space_group": "R32", "cell": {"a": 9.035, "c": 14.34}, "sites": [["W", "18f", 0.1058, 0.8922, 0.25], ["W", "18f", 0.1091, 0.221, 0.9151], ["W", "18f", 0.1097, 0.8881, 0.5855], ["C", "3a", 0, 0, 0], ["C", "3b", 0, 0, 0.5], ["C", "9d", 0.3345, 0, 0], ["C", "9e", 0.6676, 0, 0.5]]}}, "notes_on_the_results": {"notes": ["Through its 2 C, W1 shares corners with 10 W (W–C–W 86 to 178°). Through their 3 C, W2 and W3 each share an edge with 1 W, and corners with 13 W (W–C–W 86 to 180°).", "No lower state came from starting with parallel spins."]}, "run_times": {"relaxation_and_ground_state": ["The learned potential PET-MAD, first guess at the structure, which DFT may not use (26 atoms): 14 s on 4 vCPUs (AMD EPYC).", "Our DFT code, r²SCAN single point, 5 runs (26 atoms): from 20 s (32 k-points, spin-polarised) to 69 s (108 k-points, spin-polarised, light settings) on 4 vCPUs, summing to 3.4 min.", "Our DFT code, r²SCAN relaxation (26 atoms, 112 k-points, 6 steps): 48 s on 4 vCPUs (Intel Xeon 6975P-C).", "Our DFT code, r²SCAN single point with band energies (26 atoms, 175 k-points, bands at 95 k-points): 83 s on 4 vCPUs (Intel Xeon 6975P-C).", "Our DFT code, r²SCAN single point with density of states (26 atoms, 4×4×4 k-mesh, 8×8×8 k-mesh for the density of states): 53 s on 4 vCPUs (Intel Xeon 6975P-C).", "Our DFT code, r²SCAN+SOC single point with density of states (26 atoms, 4×4×4 k-mesh, 8×8×8 k-mesh for the density of states): 5 s on one H100 GPU.", "Together these used 27 vCPU-minutes and 5 s of an H100."]}}